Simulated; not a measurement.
{"formula": "BaGe(PO4)2", "space_group": "C2/m", "property": "orbital make-up of the electronic states", "method": {"name": "r²SCAN, with Löwdin's projections of the states", "program": "our DFT code", "known_error": "In our tests on 61 crystals, our DFT code and VASP agreed within 0.05 eV on a centre and 1 point on a share nine times in ten, but another choice of orbitals often changes a share by 10 to 60% of itself, and typically moves a centre by 0.1 eV, or by 0.3 for an early metal's d and 0.7 for a metal's p."}, "notes": ["Our DFT code projects the states on free atoms' orbitals, made orthogonal by Löwdin's method, and our own script averages over energy, so counts and shares are approximate.", "A shell's centre is the mean energy of the middle 80% of its filled states, over all its element's atoms, and its marks are the means around their 10% and 90% points. Its count includes its share of the bonds, so a formally empty shell has one too.", "What a shell has below the lowest energy that is counted, as in the 2s bands of N, O and F, is left out, so its count can be short.", "Energies are from the valence-band top, and states are counted down to −12 eV, or −17 for Ba 5p and Ge 4s. A shell may have gaps between its marks, so its centre is a mean and needn't be a level. Weight in a distant band can pull a mark far out, and the centre too.", "The shares of the highest filled and the lowest empty state are means over any states that are degenerate with them. Those within 0.3 eV can differ, since a flatter band nearby can outweigh that state.", "The rest of the states lies in shells that aren't named, such as most elements' outer s, or in no orbital, as between the atoms. At the lowest empty state it is so large that the named shells are a poor description. Most metals' empty p shells aren't projected on, so their neighbours' counts and shares take in part of that weight.", "The empty d shell of Ba is projected on for the shares, and not for the counts.", "The d shell of Ba is wide enough to take in part of the neighbours' states, so its weight in the filled states can be too high.", "These states are calculated without spin–orbit coupling, which would split Ba 5p.", "The remaining notes are on the crystal's structure and ground state.", "The gap in r²SCAN is typically 20 to 30% too narrow, by our tests."], "structure": {"cell": {"a": 7.977, "b": 5.092, "c": 7.735, "beta": 95.08}, "sites": [["Ba", "2a", 0, 0, 0], ["Ge", "2c", 0, 0, 0.5], ["P", "4i", 0.3695, 0, 0.696], ["O", "4i", 0.2292, 0, 0.5492], ["O", "4i", 0.3175, 0, 0.8795], ["O", "8j", 0.0188, 0.253, 0.3243]], "relaxed_in": "r²SCAN", "starting_structure": "a measured one from the Crystallography Open Database"}, "values": {"filled_shells": {"Ba 5p": {"electrons_per_atom": 6.0, "centre_eV": -10.08, "lower_mark_eV": -10.2, "upper_mark_eV": -8.9}, "Ge 4s": {"electrons_per_atom": 0.6, "centre_eV": -9.65, "lower_mark_eV": -10.9, "upper_mark_eV": -4.9}, "Ge 4p": {"electrons_per_atom": 1.0, "centre_eV": -6.6, "lower_mark_eV": -8.6, "upper_mark_eV": -3.0}, "P 3p": {"electrons_per_atom": 1.1, "centre_eV": -5.11, "lower_mark_eV": -7.9, "upper_mark_eV": -2.5}, "O 2p": {"electrons_per_atom": 5.1, "centre_eV": -2.77, "lower_mark_eV": -7.2, "upper_mark_eV": -0.6}}, "shares_within_0.3_eV_of_the_valence_band_top_percent": {"O 2p": 98, "Ba 5d": 1, "the rest": 1}, "shares_within_0.3_eV_of_the_conduction_band_bottom_percent": {"Ge 4s": 36, "O 2p": 16, "P 3p": 6, "Ba 5d": 2, "the rest": 39}, "shares_of_the_highest_filled_state_percent": {"O 2p": 99, "Ba 5d": 1, "the rest": 1}, "shares_of_the_lowest_empty_state_percent": {"Ge 4s": 29, "O 2p": 12, "P 3p": 1, "the rest": 57}}, "ground_state": {"method": "r²SCAN", "program": "our DFT code", "energy_above_hull_meV_per_atom": 0, "magnetic_order": "none"}, "notes_on_the_results": {"notes": ["The highest energy at which Ba 5p holds most of the states is −9.90 eV, with no empty range between that and the next filled states."]}, "run_times": {"this_property": ["Our DFT code, r²SCAN single point with density of states, 2 runs (12 atoms, 144 k-points, 1,352-point k-mesh for the density of states): 10 s each on 16 vCPUs (AMD EPYC).", "Of these, the runs added for the analysis of the shells used 2.7 vCPU-minutes.", "Of these, the runs added for the analysis of the band edges used 2.7 vCPU-minutes."]}}